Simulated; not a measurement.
{"formula": "Ti2NbS6", "space_group": "C2/m", "property": "optical response and colour of a metal", "method": {"name": "r²SCAN+rVV10", "program": "dft", "known_error": "In our tests on 21 metals, its reflectance near 633 nm missed the measured one by 4 percentage points in the median, but by 19 to 28 in copper, TiN and AuAl₂, and in an earlier test by 38 in VN."}, "notes": ["The spectrum is that of independent particles, without local fields or spin–orbit coupling. The free electrons' damping isn't calculated, but taken as 0.1 eV. The transitions between bands are smeared by 0.1 eV, and their lifetimes, which would smooth peaks and dips, are left out.", "A reflectance is a flat surface's at normal incidence, and the colour is that of its mirror reflection in daylight. They and ε are means over polarisations. The film is free-standing and has that mean ε, and the sunlight is AM1.5G. The sphere is far smaller than the wavelength, and a value for a range is a mean over photon energy. The dip is the lowest clear local minimum from 390 to 750 nm, and its place is only rough.", "Local fields would change ε most for light polarised perpendicular to its layers.", "The lowest plasmon is taken as the first energy at which ε₁ rises through zero with an ε₂ under 2, or under 5 if that zero is sharp. The strongest peak of energy loss can lie far higher."], "values": {"unscreened_plasma_energy_of_free_electrons_eV": 2.86, "least_unscreened_plasma_energy_over_polarisations_eV": 1.2, "polarisation_of_plasmon_and_onset": "in the direction in which the crystal conducts best", "lowest_plasmon_eV": 7.78, "interband_onset_eV": 0.53, "reflectance_percent": {"450 nm": 21, "550 nm": 42, "633 nm": 45, "650 nm": 45}, "permittivity_at_633_nm": {"ε1": 2.3, "ε2": 14}, "dip_in_reflectance": {"wavelength_nm": 430, "reflectance_percent": 19}, "interband_ε2": {"0.5 eV": 3.2, "0.75 eV": 6.5, "1 eV": 7.5, "1.25 eV": 7.6, "1.5 eV": 9.7, "2 eV": 13, "3 eV": 3.0, "5 eV": 10}, "colour_CIELAB": {"L*": 70, "a*": -2, "b*": 26, "C*": 26}, "sunlight_absorbed_by_an_opaque_piece_percent": 63, "daylight_through_a_10_nm_film_percent": 47, "width_of_hyperbolic_range_eV": 0.19, "absorption_of_a_small_sphere_in_water_um2_per_um3": {"400 to 700 nm": 18, "700 to 1350 nm": 4.9}, "mean_interband_ε2_from_800_to_2500_nm": 7.0}, "structure": {"cell": {"a": 15.266, "b": 3.392, "c": 7.227, "beta": 107.15}, "sites": [["Ti", "4i", 0.3319, 0, 0.6649], ["Nb", "2a", 0, 0, 0], ["S", "4i", 0.1682, 0, 0.0931], ["S", "4i", 0.1669, 0, 0.572], ["S", "4i", 0.4995, 0, 0.7515]], "relaxed_in": "r²SCAN+rVV10", "starting_structure": "a calculated one from the Alexandria database"}, "ground_state": {"method": "r²SCAN+rVV10", "program": "dft", "energy_above_hull_meV_per_atom": 25, "magnetic_order": "none"}, "notes_on_the_results": {"notes": ["The free electrons' plasma energy is 2.86 eV (3.6 along b, 3.2 at 50° from a and 1.2 at 33° from c). The plasmon is given for light polarised in the direction in which the crystal conducts best. That polarisation's ε₁ first rises through zero at 0.73 eV, but with an ε₂ of 12 that is too damped to count as a plasmon. The lowest zero that is sharp, or has little loss, is the plasmon at 7.78 eV.", "Up to 8 eV, the mean ε₂ of the transitions between bands has local peaks of 15 at 1.8 eV and 11 at 4.7 eV. For light polarised in the direction in which the crystal conducts best, the ε₂ of the transitions between bands first reaches 1 at 0.53 eV. A clear window, in which it stays under 1 just above the plasmon, is looked for only where the plasmon lies under 5 eV.", "At 633 nm, by axis, ε is −3.8 + 19i at 51° from a, 2.6 + 17i along b and 8.1 + 5.9i at 34° from c. Depending on the polarisation, the reflectance runs from 29 to 57%, a contrast of 28 points.", "Between 0.5 and 5 eV, a small sphere of it in water absorbs with its most prominent peak at 2.43 eV, where its cross-section for each volume is 28 μm² per μm³ and ε is −1.1 + 6.0i for the polarisation that absorbs most. By 5 eV that cross-section has risen further, to 41. The sphere's plasmon needs ε₁ near −3.5 and a small ε₂.", "From 0.43 eV to 0.62 eV the crystal is hyperbolic: ε₁ is negative for one polarisation and positive for another, and in both larger in size than ε₂. The loss matters least at 0.49 eV, where ε is −31 + 11i along b and 3.6 + 1.3i at 32° from c. Its lower end is set by the positive ε₁, and just beyond it ε is 1.4 + 1.9i at 32° from c. Its upper end is set by the negative ε₁, and just beyond it ε is −7.9 + 8.3i along b."]}, "run_times": {"this_property": ["r²SCAN+rVV10 single point with independent-particle optics (9 atoms, 405 k-points, 105 bands, k·p interpolation between the k-points): 33 s on 16 vCPUs (AMD EPYC)."]}}